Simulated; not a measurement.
{"formula": "MgAg4Sb", "space_group": "C2/m", "property": "relaxed structure and formation energy", "method": {"name": "r²SCAN", "program": "dft", "known_error": "On alloys and other crystals with few anions or none in our tests, it missed measured formation enthalpies by 0.05 eV per atom and volumes by 1.5% on average. Its competing phases and elements may have used any of our builds. Put on one zero, their energies agreed within 0.13 meV per atom in nine of ten, but about one magnetic run in fifty ended in another state."}, "notes": ["A learned potential took the relaxation's first steps, and DFT finished it. No distortion of lower symmetry was looked for, except any that an order of spins or orbitals brings, so the crystal may be unstable against one.", "The values with spin–orbit coupling rest on a further run, with no atom moved. All the others leave it out.", "The hull is built from a list of measured and predicted phases of these elements, in the same method. Most of those were relaxed by a learned potential and then loosely by DFT, which in a few left the potential's cell as it was.", "In our tests the cohesive energies of 22 transition metals missed by 0.4 eV per atom on average, and a compound carries its elements' errors in proportion.", "The states at the Fermi level are averaged over about 0.1 eV.", "A label such as Ag1 counts that element's sites, in the structure's order.", "The formation energy is relative to hcp Mg, fcc Ag and rhombohedral Sb.", "Our list of phases has no other structure of this formula, so none was compared."], "values": {"formation_energy_eV_per_atom": -0.02, "energy_above_hull_meV_per_atom": 123, "cohesive_energy_eV_per_atom": 2.64, "band_gap_eV": 0.0, "states_at_fermi_level_per_eV_per_atom": 0.25, "unenhanced_sommerfeld_coefficient_mJ_per_K2_per_mol_of_atoms": 0.58, "density_g_per_cm3": 8.4, "volume_Å3_per_atom": 19.03, "magnetic_order": "none", "formation_energy_with_spin_orbit_eV_per_atom": -0.019, "band_gap_with_spin_orbit_eV": 0.0, "states_at_fermi_level_with_spin_orbit_per_eV_per_atom": 0.25, "dimensions_of_bonding": 3, "is_polar": false, "nearest_neighbours_Å": {"Ag–Ag": 2.91, "Mg–Ag": 2.94, "Ag–Sb": 3.0}, "neighbours": {"Mg": "10 Ag (2 at 2.94, 4 at 2.95 and 4 at 3.06 Å) and 2 Sb at 3.02 Å [cuboctahedron]", "Ag1": "7 Ag at 2.91 to 3.22 Å, 3 Mg (1 at 2.94 and 2 at 3.06 Å) and 2 Sb at 3.00 Å [cuboctahedron]", "Ag2": "7 Ag at 2.91 to 3.03 Å, 2 Mg at 2.95 Å and 3 Sb (2 at 3.01 and 1 at 3.04 Å) [cuboctahedron]", "Sb": "10 Ag (4 at 3.00, 4 at 3.01 and 2 at 3.04 Å) and 2 Mg at 3.02 Å [cuboctahedron]"}, "lowest_mixture_of_other_formulas": [{"formula": "Ag", "share_of_atoms": 0.667}, {"formula": "Mg3Sb2", "space_group": "Ia-3", "share_of_atoms": 0.278, "formation_energy_eV_per_atom": -0.517, "structure_is_from": "the Materials Project"}, {"formula": "Sb", "share_of_atoms": 0.056}], "energy_above_that_mixture_meV_per_atom": 123}, "structure": {"cell": {"a": 5.207, "b": 9.094, "c": 5.068, "beta": 107.92}, "sites": [["Mg", "2a", 0, 0, 0], ["Ag", "4g", 0, 0.3228, 0], ["Ag", "4h", 0, 0.1655, 0.5], ["Sb", "2d", 0, 0.5, 0.5]], "relaxed_in": "r²SCAN", "before_relaxation": {"source": "a calculated one from the Alexandria database", "space_group": "C2/m", "cell": {"a": 5.183, "b": 9.196, "c": 5.12, "beta": 106.65}, "sites": [["Mg", "2a", 0, 0, 0], ["Ag", "4g", 0, 0.3258, 0], ["Ag", "4h", 0, 0.1658, 0.5], ["Sb", "2d", 0, 0.5, 0.5]]}}, "notes_on_the_results": {"notes": ["The Mg₃Sb₂ in the mixture lies 21 meV per atom below its usual form, which is in space group P-3m1 (COD 1539534).", "No lower state came from starting with parallel or opposed spins."]}, "run_times": {"relaxation_and_ground_state": ["The learned potential PET-MAD, first guess at the structure, which DFT may not use (6 atoms): 12 s on 4 vCPUs (Intel Xeon).", "r²SCAN single point, 6 runs (6 atoms): from 7 s (288 k-points, light settings) to 21 s (288 k-points, spin-polarised, light settings) on 4 vCPUs, summing to 81 s.", "r²SCAN single point, 4 runs (12 atoms, 144 k-points, spin-polarised, light settings): 7 to 10 s each on 16 vCPUs, summing to 34 s.", "r²SCAN relaxation, 2 runs (6 atoms): 13 s (320 k-points, 7 steps) and 15 s (768 k-points, 6 steps) on 16 vCPUs.", "r²SCAN single point with band energies (6 atoms, 432 k-points, bands at 631 k-points): 12 s on 16 vCPUs (AMD EPYC).", "r²SCAN single point with density of states (6 atoms, 180 k-points, 1,440-point k-mesh for the density of states): 6 s on 16 vCPUs (AMD EPYC).", "r²SCAN+SOC single point with density of states (6 atoms, 180 k-points, 1,440-point k-mesh for the density of states): 16 s on 16 vCPUs (AMD EPYC).", "Together these used 32 vCPU-minutes."]}}